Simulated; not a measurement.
{"formula": "LaPt", "space_group": "Cmcm", "property": "relaxed structure and ground state", "method": {"name": "r²SCAN", "program": "VASP 6.6.1", "in_general": "The crystal is relaxed with density functional theory in VASP, a plane-wave PAW code, using r²SCAN, a meta-GGA functional, with spin. DFT starts from a learned potential's guess (PET-MAD or PET-OMat) where that lies near the starting structure, and from the starting structure too where the guess goes far. A few collinear magnetic orders are tried wherever a moment survives, and the relaxation keeps the starting symmetry unless such an order lowers it. All this is at 0 K, for perfectly ordered crystals, without zero-point energy, spin–orbit coupling, a Hubbard U or long-range dispersion forces. VASP gives the energies, forces and stresses, and our own optimiser moves the atoms and the cell, with the stress corrected for the finite cutoff."}, "values": {"volume_Å3_per_atom": 25.28, "density_g_per_cm3": 10.97, "formation_energy_eV_per_atom": -1.281, "cohesive_energy_eV_per_atom": 6.08, "band_gap_eV": 0.0, "magnetic_order": "none"}, "structure": {"cell": {"a": 3.989, "b": 11.148, "c": 4.547}, "sites": [["La", "4c", 0, 0.1352, 0.25], ["Pt", "4c", 0, 0.4082, 0.25]], "relaxed_in": "r²SCAN", "starting_structure": "a calculated one from the Materials Project", "before_relaxation": {"space_group": "Cmcm", "cell": {"a": 3.985, "b": 11.166, "c": 4.546}, "sites": [["La", "4c", 0, 0.1356, 0.25], ["Pt", "4c", 0, 0.4088, 0.25]]}}, "notes_on_the_results": {"notes": ["Relaxed LaPt: space group Cmcm, 4 atoms in the primitive cell, 25.28 Å³ per atom, 10.97 g/cm³", "Neighbours: La has 7 Pt (1 at 3.04, 4 at 3.06 and 2 at 3.22 Å) and 8 La (2 at 3.78, 4 at 3.96 and 2 at 3.99 Å). Pt has 7 La (1 at 3.04, 4 at 3.06 and 2 at 3.22 Å) and 2 Pt at 3.06 Å.", "Formation energy: −1.281 eV per atom, from double hcp La (space group P6_3/mmc) and fcc Pt (space group Fm-3m).", "Cohesive energy: 6.08 eV per atom, from free atoms. The elements' own are La 3.93, Pt 5.65. These all leave out spin–orbit coupling, which usually lowers a free atom's energy more than a bound one's, and so would probably lower the crystal's cohesive energy by up to about 0.31 eV per atom.", "Magnetism: no moments. No lower state came from starting with parallel or opposed spins.", "Band gap (r²SCAN): none, so it is a metal. The density of states at the Fermi level, averaged over about 0.1 eV, is 0.73 per eV per atom."]}, "run_times": {"this_calculation": ["VASP, r²SCAN single point, 8 runs (light settings): from 69 s (4 atoms, 48 k-points, spin-polarised) to 7.7 min (8 atoms, 120 k-points, spin-polarised) on 4 vCPUs (AMD EPYC), summing to 30 min.", "The learned potential PET-OMat, finite-difference Hessian to precondition DFT's relaxation, 2 runs (4 atoms): 8 to 11 s each on 4 vCPUs (Intel Xeon).", "VASP, r²SCAN relaxation, 2 runs (4 atoms, 4 steps): 4.2 min (200 k-points) and 9.2 min (1,050 k-points) on 16 vCPUs (AMD EPYC).", "VASP, r²SCAN single point with band energies (4 atoms, 480 k-points, bands at 214 k-points): 2.1 min on 16 vCPUs (Intel Xeon).", "Together these used 6.2 vCPU-hours."]}}